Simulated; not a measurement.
{"formula": "Cs2SeBr2Cl4", "space_group": "I4/mmm", "property": "electric field gradients and quadrupole couplings", "method": {"name": "r²SCAN+rVV10", "program": "dft", "known_error": "In our tests on 74 crystals, 83 quadrupole couplings of various elements lay typically 10% from the measured ones, and within 25% four times in five, though small ones can be far off."}, "notes": ["The gradients are for atoms at rest. Vzz is the tensor's principal value of largest size. A coupling is the size of eQVzz/h, for the isotope's tabulated quadrupole moment Q (Stone, IAEA, INDC(NDS)-0833, 2021).", "The remaining notes are on the crystal's structure and ground state.", "The gap of a halide in r²SCAN+rVV10 is typically 25 to 35% too narrow, by our tests."], "values": {"sites": {"Cs": {"Vzz_1e21_V_per_m2": 1.08, "asymmetry": 0.0, "isotope": "133Cs", "quadrupole_coupling_size_MHz": 0.09, "highest_NQR_line_MHz": 0.019}, "Se": {"Vzz_1e21_V_per_m2": -8.65, "asymmetry": 0.0}, "Br": {"Vzz_1e21_V_per_m2": 47.9, "asymmetry": 0.0, "isotope": "79Br", "quadrupole_coupling_size_MHz": 357, "highest_NQR_line_MHz": 179}, "Cl": {"Vzz_1e21_V_per_m2": 21.4, "asymmetry": 0.04, "Vzz_axis": "at right angles to c (towards a neighbouring Se)", "isotope": "35Cl", "quadrupole_coupling_size_MHz": 42.4, "highest_NQR_line_MHz": 21.2}}}, "structure": {"cell": {"a": 7.443, "c": 10.077}, "sites": [["Cs", "4d", 0, 0.5, 0.25], ["Se", "2a", 0, 0, 0], ["Br", "4e", 0, 0, 0.2564], ["Cl", "8h", 0.2303, 0.2303, 0]], "relaxed_in": "r²SCAN+rVV10", "starting_structure": "a calculated one from the Alexandria database"}, "ground_state": {"method": "r²SCAN+rVV10", "program": "dft", "energy_above_hull_meV_per_atom": 3, "magnetic_order": "none"}, "notes_on_the_results": {"notes": ["Among the atoms of Cl, Vzz lies along 2 different directions.", "By Löwdin's projections, Cl's p orbital along the axis of Vzz holds 1.53 electrons, and the two across it 1.89 each on average. These counts move charge from anions to cations, so they compare only between sites with like neighbours, and to about 0.03 electron. In our tests such counts followed large changes of a gradient, but not always those of about 10%."]}, "run_times": {"this_property": ["r²SCAN+rVV10 single point with electric field gradients (9 atoms, 5×5×5 k-mesh): 17 s on 4 vCPUs (Intel Xeon).", "r²SCAN+rVV10 single point (9 atoms, 5×5×5 k-mesh): 21 s on 4 vCPUs (Intel Xeon).", "Together these used 2.5 vCPU-minutes."]}}